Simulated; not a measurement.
{"formula": "Y3IrPd2Sn3", "space_group": "P-62m", "property": "relaxed structure and formation energy", "method": {"name": "r²SCAN", "program": "dft", "known_error": "On alloys and other crystals with few anions or none in our tests, it missed measured formation enthalpies by 0.05 eV per atom and volumes by 1.5% on average. Its competing phases and elements may have used any of our builds. Put on one zero, their energies agreed within 0.13 meV per atom in nine of ten, but about one magnetic run in fifty ended in another state."}, "notes": ["A learned potential took the relaxation's first steps, and DFT finished it. No distortion of lower symmetry was looked for, except any that an order of spins or orbitals brings, so the crystal may be unstable against one.", "The values with spin–orbit coupling rest on a further run, with no atom moved. All the others leave it out.", "The hull is built from a list of measured and predicted phases of these elements, in the same method. Most of those were relaxed by a learned potential and then loosely by DFT, which in a few left the potential's cell as it was.", "In our tests the cohesive energies of 22 transition metals missed by 0.4 eV per atom on average, and a compound carries its elements' errors in proportion.", "The states at the Fermi level are averaged over about 0.1 eV.", "Our list of phases has no other structure of this formula, so none was compared.", "r²SCAN puts grey tin, the reference for Sn, about 0.1 eV per atom too far below white tin, the metal (against the real difference in Mehl et al., arXiv:2010.07168). So a metal's formation energy can be about 0.1 eV too high for each Sn atom, as our fit to measured intermetallics also finds, with a wide scatter. That changes its energy above the hull only where elemental Sn is a competing phase."], "structure": {"cell": {"a": 7.485, "c": 3.997}, "sites": [["Y", "3f", 0.4019, 0, 0], ["Ir", "1a", 0, 0, 0], ["Pd", "2d", "1/3", "2/3", 0.5], ["Sn", "3g", 0.7441, 0, 0.5]], "relaxed_in": "r²SCAN", "before_relaxation": {"source": "a calculated one from the Open Quantum Materials Database", "space_group": "P-62m", "cell": {"a": 7.594, "c": 3.928}, "sites": [["Y", "3f", 0.4018, 0, 0], ["Ir", "1a", 0, 0, 0], ["Pd", "2d", "1/3", "2/3", 0.5], ["Sn", "3g", 0.7421, 0, 0.5]]}}, "values": {"formation_energy_eV_per_atom": -0.977, "energy_above_hull_meV_per_atom": 0, "cohesive_energy_eV_per_atom": 5.14, "band_gap_eV": 0.0, "states_at_fermi_level_per_eV_per_atom": 0.43, "unenhanced_sommerfeld_coefficient_mJ_per_K2_per_mol_of_atoms": 1.02, "density_g_per_cm3": 8.8, "volume_Å3_per_atom": 21.55, "magnetic_order": "none", "formation_energy_with_spin_orbit_eV_per_atom": -0.974, "band_gap_with_spin_orbit_eV": 0.0, "states_at_fermi_level_with_spin_orbit_per_eV_per_atom": 0.43, "dimensions_of_bonding": 3, "is_polar": false, "nearest_neighbours_Å": {"Ir–Sn": 2.77, "Pd–Sn": 2.83, "Y–Ir": 3.01}, "neighbours": {"Y": "1 Ir at 3.01 Å, 4 Pd at 3.03 Å and 6 Sn (2 at 3.25 and 4 at 3.31 Å)", "Ir": "6 Sn at 2.77 Å and 3 Y at 3.01 Å", "Pd": "3 Sn at 2.83 Å and 6 Y at 3.03 Å", "Sn": "2 Ir at 2.77 Å, 2 Pd at 2.83 Å, 6 Y (2 at 3.25 and 4 at 3.31 Å) and 2 Sn at 3.32 Å"}, "shortest_distances_of_other_pairs_Å": {"Y–Y": 3.95, "Ir–Ir": 4.0, "Pd–Pd": 4.0}, "lowest_mixture_of_other_formulas": [{"formula": "YPdSn", "space_group": "Pnma", "share_of_atoms": 0.667, "formation_energy_eV_per_atom": -0.989, "structure_is_from": "the Materials Project"}, {"formula": "YIrSn", "space_group": "P-62m", "share_of_atoms": 0.333, "formation_energy_eV_per_atom": -0.91, "structure_is_by_analogy": true}], "energy_above_that_mixture_meV_per_atom": -15}, "notes_on_the_results": {"notes": ["The formation energy is relative to hcp Y (ferromagnetic in r²SCAN, unlike the real metal; the moments lower that metal by about 40 meV per Y atom), fcc Ir, fcc Pd (ferromagnetic in r²SCAN, unlike the real metal; the moments lower that metal by about 10 meV per Pd atom) and grey Sn.", "The relaxed crystal is itself among the listed phases, one from OQMD.", "No lower state came from starting with parallel or opposed spins."]}, "run_times": {"relaxation_and_ground_state": ["The learned potential PET-MAD, first guess at the structure, which DFT may not use (9 atoms): 11 s on 4 vCPUs (AMD EPYC).", "r²SCAN single point, 10 runs (9 atoms): from 11 s (250 k-points, light settings) to 29 s (225 k-points, spin-polarised, light settings) on 4 vCPUs (AMD EPYC), summing to 2.9 min.", "r²SCAN single point, 4 runs (18 atoms, spin-polarised, light settings): from 13 s (5×5×5 k-mesh) to 34 s (180 k-points) on 16 vCPUs (AMD EPYC), summing to 99 s.", "r²SCAN relaxation (9 atoms, 225 k-points, 6 steps): 28 s on 4 vCPUs (AMD EPYC).", "r²SCAN relaxation (9 atoms, 637 k-points, 7 steps): 17 s on 16 vCPUs (AMD EPYC).", "r²SCAN single point with band energies (9 atoms, 270 k-points, bands at 128 k-points): 12 s on 16 vCPUs (AMD EPYC).", "r²SCAN single point with density of states (9 atoms, 128 k-points, 1,024-point k-mesh for the density of states): 23 s on 4 vCPUs (AMD EPYC).", "r²SCAN+SOC single point with density of states (9 atoms, 128 k-points, 1,024-point k-mesh for the density of states): 27 s on 16 vCPUs (AMD EPYC).", "Together these used 57 vCPU-minutes."]}}